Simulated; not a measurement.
{"formula": "Sc7PS5", "space_group": "Cmcm", "property": "relaxed structure and formation energy", "method": {"name": "r²SCAN", "program": "dft", "known_error": "On compounds other than oxides and halides in our tests, it missed measured formation enthalpies by 0.06 eV per atom and volumes by 1.6% on average. Its competing phases and elements may have used any of our builds. Put on one zero, their energies agreed within 0.13 meV per atom in nine of ten, but about one magnetic run in fifty ended in another state."}, "notes": ["The hull is built from a list of measured and predicted phases of these elements, in the same method. Most of those were relaxed by a learned potential and then loosely by DFT, which in a few left the potential's cell as it was.", "In our tests the cohesive energies of 22 transition metals missed by 0.4 eV per atom on average, and a compound carries its elements' errors in proportion.", "The states at the Fermi level are averaged over about 0.1 eV.", "A label such as Sc1 counts that element's sites, in the structure's order.", "The formation energy is relative to hcp Sc (ferromagnetic in r²SCAN, unlike the real metal; the moments lower that metal by about 40 meV per Sc atom), black P (measured enthalpies usually start from red P or else from white P, which lies higher) and orthorhombic S₈.", "Our list of phases has no other structure of this formula, so none was compared."], "caution": "Some of these results are doubtful; see the notes after them.", "values": {"formation_energy_eV_per_atom": -1.891, "energy_above_hull_meV_per_atom": 23, "cohesive_energy_eV_per_atom": 5.46, "band_gap_eV": 0.0, "states_at_fermi_level_per_eV_per_atom": 0.47, "unenhanced_sommerfeld_coefficient_mJ_per_K2_per_mol_of_atoms": 1.1, "density_g_per_cm3": 3.56, "volume_Å3_per_atom": 18.16, "magnetic_order": "ferromagnetic", "kind_of_order_is_decided_in_this_method": false, "net_moment_μB_per_formula_unit": 0.73, "dimensions_of_bonding": 3, "is_polar": false, "nearest_neighbours_Å": {"Sc–S": 2.49, "Sc–P": 2.61}, "neighbours": {"Sc1": "2 S at 2.49 Å, 2 P at 2.61 Å and 12 Sc at 3.42 to 3.65 Å", "Sc2": "5 S (2 at 2.58, 2 at 2.59 and 1 at 2.80 Å), 1 P at 3.05 Å and 12 Sc at 3.42 to 3.88 Å [ScS₅P octahedron, angles 84 to 97°]", "Sc3": "3 S (1 at 2.54 and 2 at 2.59 Å), 2 P at 2.76 Å and 11 Sc (1 at 3.01 and 10 at 3.44 to 3.66 Å)", "Sc4": "6 S at 2.52 to 2.60 Å and 12 Sc at 3.60 to 3.88 Å [ScS₆ octahedron]", "P": "8 Sc (2 at 2.61, 4 at 2.76 and 2 at 3.05 Å)", "S1": "6 Sc (4 at 2.60 and 2 at 2.80 Å)", "S2 and S3": "6 Sc at 2.49 to 2.59 Å"}, "lowest_mixture_of_other_formulas": [{"formula": "ScS", "space_group": "P6_3/mmc", "share_of_atoms": 0.462, "formation_energy_eV_per_atom": -2.123, "structure_is_by_analogy": true}, {"formula": "Sc3PS2", "space_group": "Immm", "share_of_atoms": 0.462, "formation_energy_eV_per_atom": -2.025, "structure_is_from": "Alexandria"}, {"formula": "Sc", "share_of_atoms": 0.077}], "energy_above_that_mixture_meV_per_atom": 23}, "structure": {"cell": {"a": 3.649, "b": 12.045, "c": 21.484}, "sites": [["Sc", "4c", 0, 0.4634, 0.25], ["Sc", "8f", 0, 0.0942, 0.6191], ["Sc", "8f", 0, 0.1899, 0.18], ["Sc", "8f", 0, 0.3616, 0.5383], ["P", "4c", 0, 0.8084, 0.25], ["S", "4a", 0, 0, 0], ["S", "8f", 0, 0.2771, 0.0726], ["S", "8f", 0, 0.4497, 0.6449]], "relaxed_in": "r²SCAN", "before_relaxation": {"source": "a calculated one from the Alexandria database", "space_group": "Cmc2_1", "cell": {"a": 3.647, "b": 12.047, "c": 21.645}, "sites": [["Sc", "4a", 0, 0.0403, 0], ["Sc", "4a", 0, 0.1292, 0.285], ["Sc", "4a", 0, 0.1472, 0.709], ["Sc", "4a", 0, 0.303, 0.0686], ["Sc", "4a", 0, 0.3164, 0.9277], ["Sc", "4a", 0, 0.3965, 0.3699], ["Sc", "4a", 0, 0.4232, 0.6397], ["P", "4a", 0, 0.3045, 0.4891], ["S", "4a", 0, 0.0424, 0.3933], ["S", "4a", 0, 0.0583, 0.6024], ["S", "4a", 0, 0.2145, 0.1752], ["S", "4a", 0, 0.2312, 0.8207], ["S", "4a", 0, 0.4885, 0.2505]]}}, "notes_on_the_results": {"notes": ["DFT reaches this structure both by itself and after a learned potential has taken the relaxation's first steps. No distortion of lower symmetry was looked for, except any that an order of spins or orbitals brings, so the crystal may be unstable against one.", "The crystal's relaxation began in space group Cmc2_1 with 26 atoms in the primitive cell, and ended within 0.03 Å of the higher symmetry of space group Cmcm.", "Through its 0 to 2 P and 2 to 6 S, each Sc shares edges with 6 to 12 Sc, and corners with 6 to 12 Sc (Sc–S/P–Sc 89 to 180°).", "The magnetic order is undecided, since a rougher run with opposed spins, which are slight within the atomic spheres, ended near or below parallel spins and wasn't followed up. DFT often gives a metal weak moments that the real one lacks, so this one's may not be real."]}, "run_times": {"relaxation_and_ground_state": ["The learned potential PET-MAD, first guess at the structure, which DFT may not use (26 atoms): 13 s on 4 vCPUs (AMD EPYC).", "r²SCAN single point, 13 runs: from 9 s (26 atoms, 80 k-points, light settings) to 3.2 min (52 atoms, 48 k-points, spin-polarised, light settings) on 16 vCPUs, summing to 14 min.", "r²SCAN relaxation, 5 runs (26 atoms): from 40 s (80 k-points, 7 steps) to 84 s (216 k-points, spin-polarised, 4 steps) on 16 vCPUs (AMD EPYC), summing to 5.5 min.", "r²SCAN single point with band energies (26 atoms, 216 k-points, bands at 101 k-points, spin-polarised): 2.4 min on 16 vCPUs (AMD EPYC).", "Together these used 5.7 vCPU-hours."]}}